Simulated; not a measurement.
{"formula": "YSc2Ru", "space_group": "Cmcm", "property": "Mössbauer parameters", "of": {"nucleus": "99Ru"}, "method": {"name": "r²SCAN", "program": "dft", "known_error": "In our tests its isomer shifts missed 11 measured ones by 0.06 mm/s on average, of a range of 1.9."}, "notes": ["The parameters are for atoms at rest. Velocities are for the γ ray of 89.4 keV. The coupling is eQVzz, for the excited level's tabulated quadrupole moment Q of +231 mb (Stone, IAEA, INDC(NDS)-0833, 2021).", "The hyperfine field rests on the calculated magnetic order, leaves out its orbital and dipolar parts, which can be as large, and isn't given as a value. In our tests on two oxides, with parallel spins, it was 0.9 and 2.9 times the measured one.", "The isomer shift is against Ru metal, from the density at the nucleus by a straight line that is fitted to the measured shifts of 11 sites. Four of those are complex ions, which we calculated in salts of our own choice. We haven't compared this nucleus's calculated couplings with measured ones.", "The gradients are those of the magnetic state, whose order, uneven filling of the orbitals or slight distortion can give a site a gradient or an asymmetry that the structure's symmetry forbids."], "caution": "The crystal's structure or ground state is in some doubt; see the notes after the results.", "values": {"sites": {"Ru": {"isomer_shift_mm_per_s": 0.29, "quadrupole_coupling_mm_per_s": 0.39, "Vzz_1e21_V_per_m2": 5.08, "asymmetry": 0.44, "Vzz_axis": "along a", "contact_hyperfine_field_T": null}}}, "structure": {"cell": {"a": 3.818, "b": 11.448, "c": 8.463}, "sites": [["Y", "4c", 0, 0.0677, 0.25], ["Sc", "8f", 0, 0.3512, 0.0664], ["Ru", "4c", 0, 0.753, 0.25]], "relaxed_in": "r²SCAN", "starting_structure": "a calculated one from the Alexandria database"}, "ground_state": {"method": "r²SCAN", "program": "dft", "energy_above_hull_meV_per_atom": 58, "magnetic_order": "ferromagnetic", "kind_of_order_is_decided_in_this_method": false}, "notes_on_the_results": {"notes": ["At Ru the calculation gives a contact hyperfine field of −0.9 T, counted as positive along the crystal's net spin moment.", "By Löwdin's projections, Ru's d orbitals hold 7.68 electrons, and dxy + dx²−y² − (dxz + dyz)/2 − dz² is −0.04, with z along the axis of Vzz. These counts move charge from anions to cations, so they compare only between sites with like neighbours, and to about 0.03 electron. A positive imbalance makes Vzz more positive, but uneven p orbitals, which aren't counted, often outweigh it.", "The remaining notes are on the crystal's structure and ground state.", "The magnetic order is undecided, since a rougher run with opposed spins, which are slight within the atomic spheres, ended near or below parallel spins and wasn't followed up. DFT often gives a metal weak moments that the real one lacks, so this one's may not be real."]}, "run_times": {"this_property": ["r²SCAN single point with electric field gradients, 2 runs (8 atoms, spin-polarised): 53 s (960 k-points) and 96 s (2,100 k-points) on 16 vCPUs (AMD EPYC).", "r²SCAN single point (8 atoms, 432 k-points, spin-polarised): 31 s on 16 vCPUs (AMD EPYC).", "Together these used 48 vCPU-minutes."]}}